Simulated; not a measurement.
{"reaction": "Cr(dmap)3 → Cr(dmap)2 + dmap", "what": "Loss of dmap from tris(1-dimethylamino-2-propoxo)chromium as a radical, in the gas", "ligands": {"dmap": "1-dimethylamino-2-propoxo"}, "about": "Each species is calculated as one uncharged molecule in vacuum, in its lowest form found, whatever its form in a real solid, liquid or vapour. Molecules are chosen to fill series, and some have never been made.", "series": ["Loss of dmap from M(dmap)3 as a radical, in the gas", "Loss of X from CrX3 as a radical, in the gas"], "method": {"program": "The DFT code, in Gaussian basis sets, with all electrons and scalar relativity (X2C).", "structures": "Shapes, conformers and spins were searched with the learned potential OrbMol-v2. The lowest few of each spin were then relaxed in PBE0-D3(BJ), which also gave the harmonic vibrations. That used x2c-TZVPPall on C and H, and the energies' basis on other atoms.", "energies": "Single points on those structures, each with a search for lower electronic states, in x2c-TZVPPall (quadruple zeta from K on) with added diffuse functions, and with no counterpoise correction. Open shells are unrestricted, and so is a singlet where that lowers it. Each species has the spin that is lowest in ωB97M-V, which is the main method. ωB97M(2) is a double hybrid. Its second-order term can fail badly for a partly filled d shell, above all in the first row.", "thermal_terms": "An ideal gas at 1 bar, of rigid rotors with PBE0-D3(BJ)'s unscaled harmonic vibrations. The entropy of modes under about 100 cm⁻¹ is damped by Grimme's formula. Only one conformer counts, so entropies and free energies of floppy molecules are rough. All the methods share these terms, and the spin–orbit shift.", "charges_and_bond_orders": "Intrinsic charges and spin populations come from the DFT code's own form of intrinsic atomic orbitals, and bond orders are Wiberg–Mayer indices in similar orbitals.", "spin_orbit_coupling": "Only degenerate radicals' first-order lowering is counted, from their PBE0 orbitals, or for a free atom from the DFT code's built-in PBE atom."}, "check_against_measurements": "This reaction counts as unchecked, as the check had too few cases like it. On 30 measured transition metals' bond enthalpies (nearly all to F, Cl or methyl, and none of them to Zr or Hf), ωB97M-V is off by a mean of 18 kJ/mol (4.8%), and passes the marks that were set beforehand.", "check_of_the_search": "Of 139 random reactions that were searched again, with 2.5 times the effort and other random starts, 0 of 263 species and 2 of 32 saddles came out over 4 kJ/mol lower. The largest fall in a barrier was 41 kJ/mol (13%). The reaction enthalpies moved by a mean of 0.1 kJ/mol (0.04%). That leaves out 1 whose repeat hadn't ended.", "products_less_reactants": {"enthalpy_at_298_K_kJ_per_mol": {"ωB97M-V": 288.9, "PBE0-D3(BJ)": 257.7, "r²SCAN-D4": 274.8, "ωB97M(2)": 306.6}, "agreement": "The 4 values agree on its sign. They span 49 kJ/mol, or 17% of ωB97M-V's.", "its_parts_kJ_per_mol": {"ωB97M-V electronic energy": 305.5, "spin–orbit shift": 0.0, "PBE0-D3(BJ) zero-point energy": -21.3, "heating to 298 K": 4.7}, "PBE0-D3(BJ)_entropy_at_298_K_J_per_mol_K": 250, "ωB97M-V_Gibbs_energy_at_1_bar_kJ_per_mol": {"298 K": 214, "500 K": 164, "700 K": 114}, "D3(BJ)_dispersion's_part_of_PBE0's_value_kJ_per_mol": 52.3}, "the_broken_bond_in_PBE0-D3(BJ)": {"ligand": "dmap", "binds": "by 2 of its 2 possible donor atoms", "distances_Å": {"Cr–O": 1.921, "Cr–N": 2.346}, "sum_of_those_bonds'_orders": 0.74, "ligand's_intrinsic_charge_e": -0.53, "ligand's_Bader_charge_e": -0.65, "electronic_energy_to_part_the_unrelaxed_fragments_kJ_per_mol": 474, "their_relaxation_afterwards_kJ_per_mol": {"the rest": -159, "the ligand": -40}}, "ceilings_on_the_rate": {"method": "A rough ceiling, as no path was searched: the equilibrium constant, times the rate at which the two products would rejoin if every collision of hard spheres 5 Å across did so, and at most kT/h. A barrier to rejoining, a change of spin or the need to line up makes the real rate lower, perhaps by powers of ten. It's the forward rate alone, in the high-pressure limit, so a small molecule at a reactor's pressure can be far slower, and a surface far faster. The rates aren't checked against measurements, and an error of 10 kJ/mol changes one 8-fold at 300 °C. The methods share their entropies, whose error can be tenfold too, and isn't in the spread.", "200 °C": {"log10_of_the_rate_per_s": {"ωB97M-V": -9.2, "PBE0-D3(BJ)": -5.7, "r²SCAN-D4": -7.6, "ωB97M(2)": -11.1}, "spread_across_methods_in_powers_of_ten": 5.4, "in_ωB97M-V": {"set_by": "the products' parting", "ΔH_kJ_per_mol": 288, "log10_of_the_prefactor_of_exp(−ΔH/RT)_per_s": 22.6}}, "300 °C": {"log10_of_the_rate_per_s": {"ωB97M-V": -3.7, "PBE0-D3(BJ)": -0.8, "r²SCAN-D4": -2.4, "ωB97M(2)": -5.3}, "spread_across_methods_in_powers_of_ten": 4.5, "in_ωB97M-V": {"set_by": "the products' parting", "ΔH_kJ_per_mol": 287, "log10_of_the_prefactor_of_exp(−ΔH/RT)_per_s": 22.5}}, "400 °C": {"log10_of_the_rate_per_s": {"ωB97M-V": 0.2, "PBE0-D3(BJ)": 2.6, "r²SCAN-D4": 1.3, "ωB97M(2)": -1.2}, "spread_across_methods_in_powers_of_ten": 3.8, "in_ωB97M-V": {"set_by": "the products' parting", "ΔH_kJ_per_mol": 287, "log10_of_the_prefactor_of_exp(−ΔH/RT)_per_s": 22.4}}}, "species": [{"species": "Cr(dmap)3", "name": "tris(1-dimethylamino-2-propoxo)chromium", "formula": "C15H36CrN3O3", "spin": "quartet", "⟨S²⟩_in_ωB97M-V": 3.772, "spins_tried": ["doublet", "quartet"], "electronic_energies_of_other_low_spins_over_this_one_kJ_per_mol": {"broken-symmetry doublet (a mixture of spins, with ⟨S²⟩ = 1.26 in ωB97M-V)": {"ωB97M-V": 77.4, "PBE0-D3(BJ)": 75.8, "r²SCAN-D4": 81.6, "ωB97M(2)": 67.7}}, "starts_relaxed": {"by the learned potential": 38, "by DFT, until clearly higher": 7}, "in_PBE0-D3(BJ)": {"bonds_to_the_centre": [{"ligand": "dmap", "count": 1, "binds": "by 2 of its 2 possible donor atoms", "distances_Å": {"Cr–O": 1.912, "Cr–N": 2.227}, "sum_of_those_bonds'_orders": 0.84, "ligand's_intrinsic_charge_e": -0.48}, {"ligand": "dmap", "count": 1, "binds": "by 2 of its 2 possible donor atoms", "distances_Å": {"Cr–O": 1.921, "Cr–N": 2.346}, "sum_of_those_bonds'_orders": 0.74, "ligand's_intrinsic_charge_e": -0.53}, {"ligand": "dmap", "count": 1, "binds": "by 2 of its 2 possible donor atoms", "distances_Å": {"Cr–O": 1.891, "Cr–N": 2.271}, "sum_of_those_bonds'_orders": 0.9, "ligand's_intrinsic_charge_e": -0.41}], "angles_degrees": {"N–Cr–N": [96, 104, 158], "N–Cr–O": [79, 81, 89, 91, 95, 97, 170], "O–Cr–O": [92, 101, 167]}, "centre's_charge_e": {"intrinsic": 1.41, "Bader": 1.81}, "centre's_intrinsic_spin_population": 2.96, "dipole_moment_D": 3.21, "highest_filled_level_eV": -5.11, "orbital_gap_eV": 4.74, "zero_point_energy_kJ_per_mol": 1369.2, "entropy_at_298_K_J_per_mol_K": 712, "strongest_harmonic_infrared_bands_[cm⁻¹,km/mol]": [[621, 160], [1177, 216], [3008, 245], [3018, 276], [3114, 162]], "atoms_Å": "Cr 0.000 0.000 0.000; O -1.855 0.218 -0.405; C -2.545 1.215 0.268; C -3.824 0.684 0.893; C -1.658 1.826 1.353; N -0.291 2.045 0.833; C 0.654 2.278 1.932; C -0.294 3.251 0.009; H -2.834 2.014 -0.442; H -3.581 -0.103 1.611; H -4.464 0.258 0.119; H -4.383 1.470 1.409; H -1.572 1.118 2.174; H -2.069 2.772 1.732; H 0.653 1.412 2.585; H 1.654 2.402 1.518; H 0.373 3.184 2.484; H -0.577 4.115 0.624; H -1.005 3.163 -0.806; H 0.703 3.434 -0.389; O 1.921 -0.004 0.030; C 2.563 0.626 -1.013; C 4.053 0.332 -0.997; C 1.940 0.173 -2.327; N 0.482 0.359 -2.268; C 0.135 1.708 -2.702; C -0.215 -0.552 -3.168; H 2.449 1.730 -0.949; H 4.221 -0.743 -1.097; H 4.476 0.649 -0.043; H 4.582 0.848 -1.803; H 2.144 -0.894 -2.435; H 2.362 0.687 -3.203; H 0.721 2.442 -2.161; H 0.341 1.828 -3.774; H -0.925 1.880 -2.524; H -0.013 -0.297 -4.217; H 0.118 -1.571 -3.001; H -1.286 -0.486 -2.979; O -0.088 -0.437 1.837; C 0.365 -1.705 2.144; C 0.124 -2.020 3.608; C -0.400 -2.642 1.242; N -0.189 -2.256 -0.172; C 1.037 -2.899 -0.649; C -1.345 -2.748 -0.928; H 1.446 -1.798 1.941; H 0.649 -1.296 4.231; H -0.943 -1.954 3.836; H 0.480 -3.020 3.868; H -1.460 -2.505 1.465; H -0.147 -3.703 1.371; H 1.890 -2.505 -0.102; H 0.973 -3.987 -0.522; H 1.186 -2.687 -1.705; H -1.540 -3.798 -0.679; H -1.163 -2.684 -1.997; H -2.208 -2.133 -0.683"}}, {"species": "Cr(dmap)2", "name": "bis(1-dimethylamino-2-propoxo)chromium", "formula": "C10H24CrN2O2", "spin": "quintet", "⟨S²⟩_in_ωB97M-V": 6.012, "spins_tried": ["singlet", "triplet", "quintet"], "starts_relaxed": {"by the learned potential": 46, "by DFT, until clearly higher": 4}, "in_PBE0-D3(BJ)": {"bonds_to_the_centre": [{"ligand": "dmap", "count": 2, "binds": "by 2 of its 2 possible donor atoms", "distances_Å": {"Cr–O": 1.931, "Cr–N": 2.121}, "sum_of_those_bonds'_orders": 0.77, "ligand's_intrinsic_charge_e": -0.54}], "angles_degrees": {"N–Cr–N": [178], "N–Cr–O": [84, 96], "O–Cr–O": [178]}, "centre's_charge_e": {"intrinsic": 1.08, "Bader": 1.36}, "centre's_intrinsic_spin_population": 3.98, "dipole_moment_D": 0.39, "highest_filled_level_eV": -4.44, "orbital_gap_eV": 4.14, "zero_point_energy_kJ_per_mol": 906.4, "entropy_at_298_K_J_per_mol_K": 577, "strongest_harmonic_infrared_bands_[cm⁻¹,km/mol]": [[632, 179], [1176, 238], [2879, 196], [3007, 304], [3111, 128]], "atoms_Å": "Cr 0.000 0.000 0.000; O 0.423 1.062 1.557; C -0.637 1.336 2.399; C -0.451 2.659 3.121; C -1.935 1.360 1.591; N -1.997 0.197 0.687; C -2.954 0.398 -0.397; C -2.328 -1.030 1.410; H -0.735 0.553 3.178; H -0.369 3.471 2.394; H 0.473 2.631 3.699; H -1.279 2.875 3.802; H -2.831 1.400 2.228; H -1.923 2.254 0.962; H -2.875 -0.435 -1.096; H -2.712 1.317 -0.930; H -3.979 0.470 -0.011; H -3.334 -0.967 1.846; H -1.610 -1.196 2.213; H -2.287 -1.871 0.719; O -0.414 -1.129 -1.512; C 0.675 -1.649 -2.184; C 0.370 -1.879 -3.654; C 1.863 -0.697 -2.041; N 2.005 -0.262 -0.639; C 2.591 -1.312 0.193; C 2.804 0.954 -0.522; H 0.971 -2.628 -1.758; H 1.223 -2.305 -4.189; H -0.474 -2.564 -3.748; H 0.091 -0.934 -4.128; H 2.804 -1.133 -2.406; H 1.649 0.198 -2.632; H 2.607 -0.976 1.229; H 3.616 -1.540 -0.130; H 1.994 -2.220 0.124; H 3.841 0.778 -0.837; H 2.781 1.294 0.512; H 2.373 1.734 -1.150"}}, {"species": "dmap", "name": "1-dimethylamino-2-propoxyl radical", "formula": "C5H12NO", "smiles": "C[C@H]([O])CN(C)C", "spin": "doublet", "⟨S²⟩_in_ωB97M-V": 0.758}], "run_times": ["search over shapes, conformers and spins, with the learned potential OrbMol-v2, 3 runs (19 to 58 atoms): 47 to 534 s each on 4 vCPUs (AMD EPYC, Intel Xeon).", "PBE0-D3(BJ) relaxations and vibrations, in the DFT code (58 atoms): 8,806 s on 32 vCPUs (Intel Xeon).", "single points in four functionals, with PBE0's charges and bond orders, in the DFT code, 2 runs (58 atoms): 998 to 1,579 s each on 32 vCPUs (AMD EPYC).", "PBE0-D3(BJ) relaxations and vibrations, in the DFT code (39 atoms): 3,084 s on 16 vCPUs (AMD EPYC).", "single points in four functionals, with PBE0's charges and bond orders, in the DFT code (39 atoms): 571 s on 16 vCPUs (AMD EPYC).", "PBE0-D3(BJ) relaxations and vibrations, in the DFT code (19 atoms): 68 s on 8 vCPUs (AMD EPYC).", "single points in four functionals, with PBE0's charges and bond orders, in the DFT code (19 atoms): 81 s on 8 vCPUs (AMD EPYC).", "PBE0-D3(BJ) single points of the two unrelaxed fragments, in the DFT code (39 atoms): 34 s on 16 vCPUs (AMD EPYC)."]}